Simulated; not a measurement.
{"material": "amorphous SiO₂/largely crystalline HfO₂ with an oxide layer of 75% Lu and 25% Nb", "family": "dipole layers between amorphous silica and largely crystalline hafnia", "design": {"dopant": "Lu", "codopant": "Nb", "share": 25}, "added_cations_1e14_per_cm2": {"Lu": 5.44, "Nb": 1.81}, "method": "Learned potentials made this structure. NEP89 quenched the two films, and PET-MAD relaxed them, and then, with every mass set to 25 u, melted the middle of the stack at 5000 K, held it at 3200 K for 4.5 ps, cooled it to 1400 K in 9 ps and then to 100 K, and relaxed it. r²SCAN at 500 eV (PAW, Γ point, dipole correction) then relaxed it for up to 12 steps, towards 0.12 eV/Å. Atoms tagged 0 stayed where the potentials put them, and those tagged 2 moved as one body. The undoped stacks' and crystalline oxides' values were calculated beforehand in the DFT code, with the same PAW files. A threshold shift is the vacuum step of a blank, which is the same stack with a layer of HfO₂, less this stack's.", "check_against_measurements": "This method missed its check: for six elements, differences between mean shifts were 0.32 V off, where 0.25 was allowed and predicting no change gives 0.44. That supports a large change's direction, and not its size. The other quantities are unchecked. No measured shift was compared for Lu. No measured shift was compared for Nb.", "limits": "There is no silicon channel, gate metal or fixed charge, and the layer was put at the interface by hand. The potentials have no explicit long-range electrostatics. PET-MAD's energies favour large dipoles more than r²SCAN's do, so it probably exaggerates differences between layers. The slab's free faces can set its gap. The melt's height is fixed by an assumed volume for each oxide, which the added thickness mostly repeats.", "note": "This is one small glass. Its step scatters from glass to glass by 0.6 to 1.2 V, depending on the layer, so only the mean of many is a prediction. A state's shares are as the DFT code divides it among the atoms, and another division would give other shares.", "zero_of_the_shifts": "The blank only adds HfO₂ to HfO₂, which should shift nothing, yet its vacuum step lies 0.26 ± 0.05 V from that of the stack with no layer, for an unknown cause. So the zero of these shifts is unsure by about that much, and those from the blank were mostly more negative than the measured ones. This layer's mean shift is negative from the blank and positive from the stack with no layer, so the calculation doesn't show which way it moves a threshold.", "threshold_shift_of_all_cells_V": {"mean": -0.088, "standard_error": 0.078, "cells": 126, "mean_from_the_stack_with_no_layer": 0.186}, "r2SCAN": {"vacuum_step_hafnia_less_silica_eV": -0.749, "slab_gap_eV": 3.499, "highest_filled_state_shares": {"O": 0.87, "Si": 0.0, "Hf": 0.04, "Lu": 0.09, "Nb": 0.0}, "lowest_empty_state_shares": {"O": 0.33, "Si": 0.03, "Hf": 0.02, "Lu": 0.02, "Nb": 0.61}, "threshold_shift_V": -0.941, "largest_force_left_eV_per_angstrom": 0.056, "dopants": {"Lu": {"effective_coordination_number": 5.37, "oxygen_bond_angstrom": 2.213, "share_of_its_oxygens_on_Si": 0.43, "share_of_its_oxygens_on_Hf": 0.64}, "Nb": {"effective_coordination_number": 4.84, "oxygen_bond_angstrom": 1.951, "share_of_its_oxygens_on_Si": 0.27, "share_of_its_oxygens_on_Hf": 0.64}}, "Si_O_Si_bridges": 41, "oxygens_on_one_Si": 14, "O_O_bonds": 0}, "structure_from_the_learned_potentials": {"cell_angstrom": [10.5, 10.5, 29.0], "elements": "O O O O O O O O O Si O O Si Si O Si Si Si O O O O O O O Si O O O O O Si O O O O O O O O O O Si Si Si O Si O O O Si O O O Si Si O O Si Si Si O Si O Si Si O O Si O Si Si O Hf O O O O O O O Hf Hf O O O Hf Hf O Hf O O O Hf Hf O Hf O O O Hf O O O O O O Hf O O O O Hf O O Hf O Hf Hf O O O O Hf O Hf O O O O O Hf O Hf Hf O Hf Hf O Hf O Hf O O O O O O Lu O Lu Lu O O Nb O O Lu O Nb O O O O Lu Lu", "tags": "1001000100101011101011011101100011011110001100100000001011101111101100002221211212211121211222111111121212112122211111221221121112222212212221221111111111111111111111", "positions_angstrom": [[4.39, 2.956, 8.63], [7.977, 2.748, 6.761], [0.426, 9.484, 7.343], [3.566, 9.398, 12.804], [2.584, 2.646, 5.633], [4.185, 0.449, 6.094], [9.515, 9.741, 5.156], [1.638, 5.366, 9.815], [2.039, 4.202, 7.66], [7.746, 1.691, 7.956], [1.587, 8.595, 11.19], [6.371, 1.012, 7.499], [3.12, 1.929, 9.001], [0.568, 9.525, 5.717], [9.455, 7.812, 18.379], [5.082, 4.397, 9.068], [3.319, 5.267, 12.957], [9.56, 9.828, 8.131], [6.133, 10.357, 10.401], [1.297, 8.131, 5.219], [8.629, 5.969, 10.036], [3.848, 0.613, 9.624], [8.597, 4.931, 5.519], [8.478, 5.848, 12.734], [7.37, 2.064, 9.526], [5.74, 3.893, 11.888], [0.085, 3.268, 6.131], [8.363, 0.088, 14.688], [4.084, 8.584, 10.36], [8.351, 9.051, 7.375], [9.152, 0.88, 7.961], [5.559, 10.349, 6.752], [5.523, 2.224, 11.744], [7.001, 7.642, 11.263], [2.138, 6.81, 7.395], [2.094, 2.69, 10.01], [9.889, 9.501, 9.705], [1.706, 10.437, 14.25], [2.385, 4.282, 12.069], [9.245, 4.48, 8.103], [2.243, 1.184, 7.786], [7.773, 6.522, 7.47], [8.306, 6.756, 11.394], [3.147, 8.315, 11.692], [9.147, 3.828, 6.595], [1.614, 5.299, 5.336], [3.246, 9.925, 14.35], [8.038, 7.598, 5.134], [1.598, 0.23, 5.384], [6.657, 4.666, 8.73], [1.607, 3.85, 6.141], [4.051, 5.562, 8.653], [10.165, 6.702, 6.499], [6.602, 9.758, 5.612], [6.691, 1.378, 10.842], [1.216, 6.734, 6.06], [10.361, 0.597, 16.282], [6.852, 5.557, 20.278], [4.794, 9.792, 9.546], [2.69, 1.112, 6.216], [7.39, 9.256, 14.843], [2.641, 5.283, 14.438], [0.036, 9.044, 11.169], [3.337, 6.783, 12.283], [1.455, 4.014, 10.768], [8.066, 5.465, 8.651], [4.989, 4.545, 10.654], [7.688, 1.035, 12.038], [8.619, 6.443, 6.098], [5.19, 9.317, 7.984], [2.451, 5.576, 8.408], [8.099, 9.102, 5.763], [5.633, 3.919, 22.049], [4.164, 7.419, 23.436], [2.868, 2.172, 23.811], [7.955, 3.062, 14.027], [5.31, 9.169, 23.862], [2.046, 2.654, 16.193], [0.028, 2.503, 13.794], [8.163, 3.92, 21.859], [6.414, 7.169, 18.41], [6.75, 5.669, 22.34], [1.499, 2.172, 22.336], [10.154, 0.079, 18.764], [9.878, 3.227, 16.476], [10.014, 8.32, 15.69], [1.5, 9.171, 22.334], [0.847, 3.877, 15.265], [0.061, 2.169, 23.863], [3.089, 0.267, 19.595], [10.242, 4.987, 13.89], [2.869, 9.174, 23.809], [2.867, 5.675, 23.81], [4.163, 0.419, 23.439], [10.388, 0.56, 14.202], [4.735, 0.698, 18.449], [0.511, 1.881, 17.767], [8.045, 8.072, 13.946], [0.59, 5.772, 16.221], [8.092, 5.673, 15.848], [7.992, 7.23, 19.672], [2.913, 7.421, 21.852], [4.216, 8.905, 19.391], [5.308, 5.668, 23.862], [2.205, 0.777, 17.938], [8.118, 5.672, 23.816], [7.068, 2.137, 20.255], [2.71, 4.018, 19.664], [0.383, 3.921, 22.05], [7.288, 9.187, 20.094], [0.384, 7.421, 22.049], [0.062, 9.171, 23.862], [9.414, 7.42, 23.442], [4.157, 3.666, 18.34], [9.267, 5.5, 19.438], [9.3, 6.646, 14.788], [7.714, 0.224, 17.986], [0.371, 5.936, 18.278], [4.162, 3.918, 23.44], [8.164, 0.42, 21.857], [1.79, 9.199, 20.236], [8.12, 2.172, 23.817], [8.165, 7.419, 21.858], [9.308, 9.525, 17.143], [4.11, 5.806, 19.722], [6.751, 2.171, 22.342], [4.51, 5.995, 16.86], [1.557, 5.781, 20.18], [1.963, 7.183, 18.003], [2.913, 0.421, 21.853], [5.635, 0.421, 22.05], [9.416, 0.419, 23.44], [0.385, 0.42, 22.046], [1.499, 5.672, 22.336], [2.864, 7.538, 19.769], [5.31, 2.17, 23.866], [6.751, 9.17, 22.339], [8.474, 0.672, 19.728], [5.637, 7.42, 22.049], [9.413, 3.92, 23.443], [8.119, 9.173, 23.815], [8.042, 3.865, 19.743], [2.911, 3.921, 21.855], [0.061, 5.671, 23.864], [5.981, 2.415, 15.854], [10.413, 3.776, 11.277], [4.837, 4.53, 13.104], [6.887, 4.187, 18.08], [6.211, 1.41, 14.032], [9.572, 7.802, 11.595], [2.726, 6.829, 15.994], [7.763, 3.619, 16.138], [2.084, 2.148, 20.182], [1.17, 4.034, 18.359], [9.082, 3.894, 12.758], [10.076, 10.112, 12.308], [6.226, 9.743, 13.812], [5.974, 9.439, 18.224], [3.36, 8.652, 15.34], [5.384, 5.447, 18.34], [4.183, 0.692, 14.812], [7.345, 3.958, 11.727], [9.423, 2.478, 19.167], [7.205, 8.911, 16.385], [7.704, 9.386, 12.163], [4.044, 1.926, 16.787]]}, "structure_after_r2SCAN": {"cell_angstrom": [10.5, 10.5, 29.0], "elements": "O O O O O O O O O Si O O Si Si O Si Si Si O O O O O O O Si O O O O O Si O O O O O O O O O O Si Si Si O Si O O O Si O O O Si Si O O Si Si Si O Si O Si Si O O Si O Si Si O Hf O O O O O O O Hf Hf O O O Hf Hf O Hf O O O Hf Hf O Hf O O O Hf O O O O O O Hf O O O O Hf O O Hf O Hf Hf O O O O Hf O Hf O O O O O Hf O Hf Hf O Hf Hf O Hf O Hf O O O O O O Lu O Lu Lu O O Nb O O Lu O Nb O O O O Lu Lu", "tags": "1001000100101011101011011101100011011110001100100000001011101111101100002221211212211121211222111111121212112122211111221221121112222212212221221111111111111111111111", "positions_angstrom": [[4.406, 2.947, 8.554], [7.977, 2.748, 6.761], [0.426, 9.484, 7.343], [3.825, 9.415, 12.717], [2.584, 2.646, 5.633], [4.185, 0.449, 6.094], [9.515, 9.741, 5.156], [1.674, 5.383, 9.824], [2.039, 4.202, 7.66], [7.746, 1.691, 7.956], [1.761, 8.652, 11.137], [6.371, 1.012, 7.499], [3.159, 1.921, 8.982], [0.568, 9.525, 5.717], [9.908, 7.833, 18.314], [5.082, 4.383, 9.032], [3.485, 5.303, 12.888], [9.56, 9.828, 8.131], [6.206, 10.409, 10.346], [1.297, 8.131, 5.219], [8.686, 5.966, 10.012], [3.879, 0.61, 9.617], [8.597, 4.931, 5.519], [8.63, 5.879, 12.718], [7.391, 2.126, 9.497], [5.869, 3.921, 11.842], [0.085, 3.268, 6.131], [8.645, 0.177, 14.6], [4.228, 8.56, 10.308], [8.351, 9.051, 7.375], [9.152, 0.88, 7.961], [5.559, 10.349, 6.752], [5.652, 2.246, 11.758], [7.198, 7.713, 11.249], [2.138, 6.81, 7.395], [2.18, 2.698, 10.014], [9.928, 9.493, 9.695], [1.977, 10.529, 14.069], [2.506, 4.307, 12.056], [9.245, 4.48, 8.103], [2.243, 1.184, 7.786], [7.773, 6.522, 7.47], [8.47, 6.781, 11.372], [3.312, 8.339, 11.642], [9.147, 3.828, 6.595], [1.614, 5.299, 5.336], [3.498, 9.994, 14.242], [8.038, 7.598, 5.134], [1.598, 0.23, 5.384], [6.657, 4.666, 8.73], [1.607, 3.85, 6.141], [4.051, 5.562, 8.653], [10.165, 6.702, 6.499], [6.602, 9.758, 5.612], [6.772, 1.406, 10.815], [1.216, 6.734, 6.06], [10.728, 0.636, 16.169], [7.322, 5.581, 20.194], [4.866, 9.819, 9.535], [2.69, 1.112, 6.216], [7.734, 9.312, 14.813], [2.862, 5.332, 14.385], [0.195, 9.04, 11.116], [3.466, 6.806, 12.216], [1.567, 4.025, 10.765], [8.066, 5.465, 8.651], [5.01, 4.464, 10.622], [7.833, 1.066, 11.95], [8.619, 6.443, 6.098], [5.19, 9.317, 7.984], [2.451, 5.576, 8.408], [8.099, 9.102, 5.763], [6.154, 3.938, 21.961], [4.684, 7.438, 23.348], [3.388, 2.192, 23.723], [8.222, 3.062, 13.956], [5.831, 9.188, 23.774], [2.376, 2.724, 16.049], [0.297, 2.563, 13.702], [8.684, 3.94, 21.771], [6.866, 7.206, 18.336], [7.27, 5.688, 22.252], [2.02, 2.191, 22.248], [10.637, 0.112, 18.673], [10.226, 3.283, 16.397], [10.384, 8.362, 15.591], [2.021, 9.19, 22.246], [1.163, 3.933, 15.13], [0.582, 2.188, 23.775], [3.51, 0.301, 19.492], [10.502, 5.057, 13.771], [3.389, 9.193, 23.721], [3.388, 5.694, 23.722], [4.684, 0.438, 23.351], [10.658, 0.63, 14.107], [5.15, 0.734, 18.358], [0.904, 1.943, 17.631], [8.39, 8.146, 13.893], [0.908, 5.809, 16.155], [8.391, 5.688, 15.749], [8.455, 7.251, 19.595], [3.434, 7.44, 21.764], [4.66, 8.925, 19.277], [5.829, 5.688, 23.774], [2.633, 0.876, 17.834], [8.638, 5.691, 23.727], [7.555, 2.158, 20.174], [3.17, 4.039, 19.565], [0.904, 3.941, 21.962], [7.764, 9.215, 20.021], [0.905, 7.44, 21.961], [0.582, 9.19, 23.774], [9.935, 7.44, 23.354], [4.571, 3.716, 18.204], [9.719, 5.517, 19.363], [9.601, 6.693, 14.727], [8.193, 0.272, 17.929], [0.812, 5.941, 18.212], [4.683, 3.937, 23.352], [8.684, 0.44, 21.769], [2.252, 9.223, 20.145], [8.64, 2.192, 23.728], [8.686, 7.439, 21.769], [9.758, 9.545, 17.084], [4.58, 5.841, 19.615], [7.271, 2.19, 22.254], [4.913, 6.091, 16.759], [2.035, 5.8, 20.094], [2.378, 7.219, 17.926], [3.434, 0.44, 21.765], [6.156, 0.44, 21.962], [9.937, 0.438, 23.352], [0.905, 0.44, 21.958], [2.019, 5.691, 22.248], [3.32, 7.568, 19.677], [5.831, 2.189, 23.778], [7.272, 9.189, 22.251], [8.981, 0.709, 19.658], [6.158, 7.439, 21.96], [9.934, 3.939, 23.355], [8.64, 9.192, 23.726], [8.485, 3.89, 19.655], [3.431, 3.94, 21.767], [0.581, 5.69, 23.776], [6.312, 2.431, 15.792], [10.524, 3.766, 11.22], [5.002, 4.608, 13.049], [7.308, 4.224, 18.004], [6.47, 1.423, 13.98], [9.808, 7.743, 11.532], [3.064, 6.888, 15.92], [8.106, 3.626, 16.067], [2.58, 2.169, 20.111], [1.623, 4.049, 18.276], [9.265, 3.966, 12.708], [10.236, 10.112, 12.246], [6.505, 9.75, 13.843], [6.445, 9.502, 18.191], [3.578, 8.738, 15.251], [5.822, 5.52, 18.217], [4.445, 0.752, 14.7], [7.461, 4.019, 11.692], [9.884, 2.52, 19.071], [7.636, 8.946, 16.355], [7.942, 9.437, 12.129], [4.379, 1.972, 16.716]]}, "run_times": ["melt and quench of 2 cells with the learned potential PET-MAD, 64 runs (166 atoms): 3,004 to 6,030 s each on 4 vCPUs (AMD EPYC).", "r²SCAN relaxation, 127 runs (166 atoms): 113 to 1,209 s each on 16 vCPUs (AMD EPYC, Intel Xeon).", "HSE06 single point, 4 runs (166 atoms): 428 to 587 s each on 16 vCPUs (AMD EPYC)."]}